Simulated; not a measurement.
{"defect": "interstitial H", "place": "1.4 Å into the amorphous SiO₂ from interface 1, the Si face, (0001), of 4H-SiC under SiO₂", "stack": "SiO₂ on the polar faces of 4H-SiC (model 3)", "series": ["interstitial H in a stack of SiO₂ on the polar faces of 4H-SiC (model 3), by its depth at interface 1, the Si face, (0001), of 4H-SiC under SiO₂"], "model": "The clean cell has 280 atoms and is 11.1 × 11.1 Å in the plane. It repeats 15 Å of 4H-SiC and 12 Å of amorphous SiO₂, with no vacuum. In the plane the 4H-SiC has r²SCAN's lattice constant (a = 3.078 Å). The film is one small, fully bonded network of about 2.2 g/cm³, which stands in for the glass. Interface 1 has 11 Si–O bonds to the film, with one C adatom on a hollow between three Si (the H3 site). Interface 2 has six C–Si and three C–O bonds to the film. The cell is one of 48 networks that were annealed by switching bonds under a model of springs, with eight H atoms on chosen sorts of site. The learned potential PET-MAD relaxed the lowest, and r²SCAN chose among eight for a low energy, a clean gap, a small field in the channel and a usual density. The cell was aged until 47 anneals and pushes with PET-MAD proposed nothing that r²SCAN put 0.01 eV lower. r²SCAN then relaxed its atoms and its period. A real interface has many local structures, and this is only one.", "method": "Plane-wave PAW DFT in our DFT code, with waves that fade out about a cutoff of 510 eV and end at 561, the one k-point (¼, ¼, ¼) and 0.01 eV of Gaussian smearing. The meta-GGA r²SCAN and the screened hybrid HSE06 each relaxed all the atoms, at a fixed lattice. The learned potential PET-MAD, which knows no charge, relaxed 158 starts near this site and proposed 31 forms. Rough neutral single points, and then the relaxed states' orbitals, suggested which charges could be stable with the Fermi level between about -1.6 and 4.7 eV on HSE06's scale below. No charge past ±4 was tried, nor past ±2 in a cell that differs from the clean one only by an O atom or an added H. r²SCAN relaxed the likeliest forms, and some that were built by rule, with the charge +2, +1, 0 or −1. In each charge that it held, it also relaxed any new form among the lowest two that another learned potential found from those forms and 32 or more distortions. That search had two rounds, whose starts and forms are counted together, repeats included. The second had more and other distortions, and handed up to twice as many forms to r²SCAN. HSE06 relaxed the lowest of them and further starts, with the charge +1, 0 or −1. Each charge's lowest state was then solved again, in every functional, with a free spin and a search for lower electronic states. A charge counts only if it stays at the defect. Its periodic images are removed by this study's own solution of Komsa and Pasquarello's model, with a Gaussian charge and a fitted dipole between layers of calculated permittivity, lined up at the far atoms. As a check, HSE06 relaxed each state again in a cell of twice the area, without that search. A layer's band edges are calculated apart, in the same functional on a k-mesh, and lined up by the potential at its inner atoms. They are the bulk material's, and lack a thin layer's confinement, though a monolayer's are those of the lone sheet. A crystal's have r²SCAN's shift from spin–orbit coupling, which nothing else has, and a glass's lie in the tails of its bands. No energy has vibrations or temperature.", "known_errors": "Against 10 measured levels of dangling bonds at Si and SiC under SiO₂, HSE06 was 0.58 eV off on average (28% of the gap). That failed our check, as it did no better between like cases than predicting no change. On Si its +1/0 levels were on average 0.31 eV too low (28%), and its 0/−1 levels 0.13 eV too high (12%). On SiC those of a C adatom over a second-layer C, which may not be the measured centre, were 2.01 eV too high (62%). On the hollow site, which was tried afterwards, its +1/0 level was 0.43 eV too low (13%), and its 0/−1 level 0.92 eV too high (28%). Against 46 measured levels of main-group defects in bulk crystals, placed in the middle of such stacks' channels, HSE06 gave a value for 43, and was 0.13 eV off on average (7% of the gap). That missed our marks, but beat predicting no change between like cases. Against 24 measured levels of transition metals placed likewise, HSE06 was 0.18 eV off on average (13% of the gap). That passed our check. Against 9 measured levels in insulators, which are less surely assigned, HSE06 gave a value for 7, and was 0.54 eV off on average (8% of the insulator's calculated gap), mostly too low. That missed our marks, but beat predicting no change between like cases. Against 36 measured valence offsets at insulators, HSE06 was 0.73 eV off on average (36% of their size), mostly too low. That missed our marks, but beat predicting no change between like cases. HSE06's isotropic hyperfine couplings were a median of 22% from 9 measured ones. That missed our marks, but beat predicting no change between like cases. This stack's HSE06 barrier for holes from 4H-SiC into amorphous SiO₂, at its (0001) face, is 0.30 eV (11%) under the median of 4 laboratories' measurements, which span 1.1 eV. This stack's HSE06 barrier for electrons from the valence edge of 4H-SiC into amorphous SiO₂, at its (0001) face, is 1.05 eV (18%) under one laboratory's measurement. A 4×4 k-mesh moved r²SCAN's formation energies of seven defects by up to 0.03 eV (about 1%) in a stack on Si that is 12 Å wide, and a Si vacancy's by 0.18 eV (about 5%) in one of 11 Å. The search for forms had one round unless the method says two, and it can miss a lower one, above all in a glass. After one round, a harder search put some charge over 0.1 eV lower in r²SCAN in 18 of 70 random defects, by 0.55 eV on average (19% of those formation energies) and up to 1.3. After two, a third round did so in 8 of 50 others, by 0.47 eV on average (23% of those formation energies) and up to 1.0. A state with fewer than two unpaired electrons had our DFT code's light search for lower electronic states, and its standard one lowered none of 180 such states. In 139 defects, VASP's r²SCAN levels on the same structures differed by 0.02 eV on average (0.8% of the first layer's HSE06 gap).", "notes": ["In HSE06's charge +1 and 0 the defect's rebonding has left Si176 short of a bond, about 4 Å away and 0.8 Å into the 4H-SiC from interface 1, the Si face, (0001), of 4H-SiC under SiO₂. In charge 0 an unpaired electron is centred there. A carrier on such an atom counts as staying at the defect, but the place given and the model of the images don't follow it there. ", "The defect may have further levels in its own layer's wider gap, since a charge whose orbital lies in the bands of 4H-SiC can't be kept on it here."], "conventions": "Edges, levels and orbitals count from each functional's own valence edge of 4H-SiC, where that layer comes nearest to the defect. A formation energy has the Fermi level there, and exchanges atoms with H₂ molecules. Atoms keep their numbers in the clean stack. The near atoms' places count from the defect's centre, with z across the layers. Each is at its periodic image nearest that, so a bond may cross the cell's edge. An IAO charge is an atom's charge in our DFT code's intrinsic atomic orbitals. A distortion includes any shift of whole layers against each other, which so small a cell can exaggerate.", "band_edges_eV": {"HSE06": {"4H-SiC": {"valence": 0.0, "conduction": 3.13}, "amorphous SiO₂": {"valence": -2.56, "conduction": 4.91}}, "HISS": {"4H-SiC": {"valence": 0.0, "conduction": 3.67}, "amorphous SiO₂": {"valence": -2.93, "conduction": 5.61}}, "TASK": {"4H-SiC": {"valence": 0.0, "conduction": 2.96}, "amorphous SiO₂": {"valence": -2.36, "conduction": 6.14}}, "r²SCAN": {"4H-SiC": {"valence": 0.0, "conduction": 2.6}, "amorphous SiO₂": {"valence": -2.12, "conduction": 4.24}}, "G₀W₀ from HSE06, in the bulk crystal, on HSE06's scale, with no like correction to the defect's levels": {"known_error": "G₀W₀'s edges aren't shown to be better than the hybrids'. It has no vertex terms or vibrations, its gap of Si is 1.41 eV, or 26% over the 1.12 measured at room temperature, and a start from r²SCAN made seven crystals' gaps 6 to 15% narrower.", "4H-SiC": {"valence": -0.68, "conduction": 3.01}}}, "lowest held charges as the Fermi level rises through the gap of 4H-SiC": {"HSE06": ["+1", "0", "−1"], "HISS": ["+1", "0", "−1"], "TASK": ["+1", "0", "−1"], "r²SCAN": ["+1", "0", "−1"]}, "charge_transition_levels": [{"charges": "+1/0", "eV": {"HSE06": 1.74, "HISS": 2.02, "TASK": 1.45, "r²SCAN": 1.28}, "against 4H-SiC": {"in the gap": ["HSE06", "HISS", "TASK", "r²SCAN"]}, "in_HSE06": {"both_charges_can_be_the_lowest": true, "mass_weighted_distortion_angstrom_root_u": 1.9, "from the edges of 4H-SiC, eV": {"over_valence": 1.74, "under_conduction": 1.4}, "from the edges of amorphous SiO₂, eV": {"over_valence": 4.3, "under_conduction": 3.17}, "at the fixed atoms of charge 0": {"vertical_level_eV": 0.85, "relaxation_energy_eV": 0.89}, "eV in a cell of twice the area": 1.69}}, {"charges": "0/−1", "eV": {"HSE06": 2.77, "HISS": 3.22, "TASK": 2.14, "r²SCAN": 2.29}, "against 4H-SiC": {"in the gap": ["HSE06", "HISS", "TASK", "r²SCAN"]}, "in_HSE06": {"both_charges_can_be_the_lowest": true, "mass_weighted_distortion_angstrom_root_u": 2.9, "note": "The two charges differ in their bonds, so the distortion and any relaxation energy include that rebonding, which may have a barrier.", "from the edges of 4H-SiC, eV": {"over_valence": 2.77, "under_conduction": 0.37}, "from the edges of amorphous SiO₂, eV": {"over_valence": 5.33, "under_conduction": 2.14}, "at the fixed atoms of charge 0": {"vertical_level_eV": 3.5, "relaxation_energy_eV": 0.73}, "at the fixed atoms of charge −1": {"vertical_level_eV": 1.67, "relaxation_energy_eV": 1.1}, "eV in a cell of twice the area": 2.77}}], "U = E(q+1) + E(q−1) − 2E(q), in eV, by q": {"0": {"HSE06": 1.03, "HISS": 1.2, "TASK": 0.69, "r²SCAN": 1.02}}, "charge_states": [{"charge": "+1", "formation_energy_eV": {"HSE06": -1.99, "HISS": -2.43, "r²SCAN": -1.54}, "in_HSE06": {"net_spin_moment_mu_B": 0, "atoms": [{"atom": "H281", "bonds_angstrom": {"C181": 1.081}, "iao_charge": 0.21}, {"atom": "Si176", "bonds_angstrom": {"C160": 1.794, "C163": 1.796, "C158": 1.799}, "bond_angles_degrees": [115.6, 117.2, 120.0], "iao_charge": 1.22, "iao_charge_in_the_clean_stack": 1.03}, {"atom": "C181", "bonds_angstrom": {"H281": 1.081, "H182": 1.098, "Si170": 1.952, "Si175": 1.965}, "bond_angles_degrees": [85.1, 106.1, 114.5, 116.5, 117.0, 117.1], "iao_charge": -0.81, "iao_charge_in_the_clean_stack": -0.82}], "new_bonds_angstrom": {"C181–H281": 1.08}, "broken_bonds_angstrom": {"Si176–C181": 2.95}, "largest_move_of_a_host_atom_angstrom": {"within 5 Å": 0.64, "beyond": 0.16}, "included_correction_for_periodic_images_eV": 0.05, "near_atoms_angstrom": {"H281": [0.07, 0.17, 0.08], "C181": [0.27, 0.84, -0.74], "H182": [0.52, 1.81, -0.28], "O278": [-0.29, -1.96, -0.66], "O277": [1.17, -1.28, 1.43], "Si170": [-1.09, 0.84, -2.14], "Si175": [1.48, 0.21, -2.15], "Si203": [0.82, -2.46, 0.42], "C157": [-0.05, -0.43, -2.98], "O275": [0.3, 0.73, 2.93], "Si169": [-0.43, -2.09, -2.27], "Si195": [0.87, -0.79, 2.93], "O257": [-1.24, 2.41, 1.75], "O221": [2.16, -2.85, -0.42], "O223": [-3.31, -1.56, -0.49], "Si190": [-0.99, 1.66, 3.16], "O279": [0.03, -3.62, 1.24], "C158": [-0.84, 2.58, -2.84], "C160": [2.11, 1.87, -2.81], "Si176": [0.85, 3.11, -2.53], "C163": [1.31, 4.83, -2.78]}}, "change of HSE06's formation energy in a cell of twice the area, eV": 0.03, "higher_forms_without_the_electronic_search": {"r²SCAN": [{"eV_higher": 0.11, "net_spin_moment_mu_B": 0, "new_bonds_angstrom": {"C181–H281": 1.08}, "broken_bonds_angstrom": {"Si170–C181": 2.92}}, {"eV_higher": 0.24, "net_spin_moment_mu_B": 0, "new_bonds_angstrom": {"C181–H281": 1.11}, "broken_bonds_angstrom": {"Si175–C181": 2.85}}, {"eV_higher": 0.92, "net_spin_moment_mu_B": 0, "new_bonds_angstrom": {"C157–C181": 1.77, "Si176–H182": 1.47, "C181–H281": 1.08}, "broken_bonds_angstrom": {"Si176–C181": 2.97, "C181–H182": 2.84}}, {"eV_higher": 1.02, "net_spin_moment_mu_B": 0, "new_bonds_angstrom": {"C160–C181": 1.76, "Si170–H182": 1.47, "C181–H281": 1.07}, "broken_bonds_angstrom": {"Si170–C181": 2.94, "C181–H182": 2.78}}, {"eV_higher": 1.14, "net_spin_moment_mu_B": 0, "new_bonds_angstrom": {"C158–C181": 1.76, "Si175–H281": 1.47}, "broken_bonds_angstrom": {"Si175–C181": 2.9}}]}}, {"charge": "0", "formation_energy_eV": {"HSE06": -0.25, "HISS": -0.4, "r²SCAN": -0.27}, "in_HSE06": {"net_spin_moment_mu_B": 1, "atoms": [{"atom": "H281", "bonds_angstrom": {"C181": 1.079}, "iao_charge": 0.2}, {"atom": "Si176", "bonds_angstrom": {"C163": 1.866, "C160": 1.872, "C158": 1.88}, "bond_angles_degrees": [107.6, 110.7, 112.8], "iao_charge": 0.79, "iao_charge_in_the_clean_stack": 1.03}, {"atom": "C181", "bonds_angstrom": {"H281": 1.079, "H182": 1.091, "Si170": 1.951, "Si175": 1.968}, "bond_angles_degrees": [85.0, 107.6, 110.8, 114.9, 118.3, 119.0], "iao_charge": -0.82, "iao_charge_in_the_clean_stack": -0.82}], "new_bonds_angstrom": {"C181–H281": 1.08}, "broken_bonds_angstrom": {"Si176–C181": 2.86}, "largest_move_of_a_host_atom_angstrom": {"within 5 Å": 0.63, "beyond": 0.19}, "hirshfeld_spins": {"Si176": 0.55}, "hyperfine_couplings_MHz": [{"atom": "Si176", "isotope": "Si-29", "isotropic": -657.2, "principal_values": [-802.8, -585.0, -583.7]}, {"atom": "C163", "isotope": "C-13", "isotropic": 27.0, "principal_values": [21.3, 21.7, 37.9]}, {"atom": "H182", "isotope": "H-1", "isotropic": 7.0, "principal_values": [-2.5, 2.8, 20.8]}, {"atom": "C158", "isotope": "C-13", "isotropic": 11.2, "principal_values": [7.1, 7.2, 19.4]}], "localised_orbitals": [{"eV": 1.19, "spin": "up", "filling": 1.0, "share_on_the_near_atoms": 0.76, "largest_shares": {"Si176": 0.45, "C163": 0.08, "H182": 0.08}}], "included_correction_for_periodic_images_eV": 0.0, "near_atoms_angstrom": {"H281": [0.0, 0.0, 0.0], "C181": [0.25, 0.77, -0.71], "H182": [0.48, 1.68, -0.16], "O278": [-0.3, -2.02, -0.65], "O277": [1.17, -1.31, 1.43], "Si170": [-1.09, 0.85, -2.14], "Si175": [1.48, 0.21, -2.14], "Si203": [0.82, -2.5, 0.41], "C157": [-0.05, -0.44, -2.97], "O275": [0.3, 0.7, 2.93], "Si169": [-0.42, -2.11, -2.28], "Si195": [0.86, -0.81, 2.91], "O257": [-1.25, 2.4, 1.75], "O221": [2.17, -2.86, -0.42], "Si190": [-0.99, 1.65, 3.15], "O223": [-3.31, -1.57, -0.5], "O279": [0.03, -3.65, 1.25], "C158": [-0.84, 2.57, -2.83], "Si176": [0.85, 3.13, -2.22], "C160": [2.11, 1.86, -2.8], "C163": [1.32, 4.83, -2.81]}}, "change of HSE06's formation energy in a cell of twice the area, eV": -0.02, "higher_forms_without_the_electronic_search": {"r²SCAN": [{"eV_higher": 0.15, "net_spin_moment_mu_B": 1, "new_bonds_angstrom": {"C181–H281": 1.08}, "broken_bonds_angstrom": {"Si170–C181": 2.85}}, {"eV_higher": 0.26, "net_spin_moment_mu_B": 1, "new_bonds_angstrom": {"Si176–H182": 1.48, "C181–H281": 1.08}, "broken_bonds_angstrom": {"Si176–C181": 2.83, "C181–H182": 2.54}}, {"eV_higher": 0.44, "net_spin_moment_mu_B": 1, "new_bonds_angstrom": {"Si175–H281": 1.47}, "broken_bonds_angstrom": {"Si175–C181": 2.77}}, {"eV_higher": 2.08, "net_spin_moment_mu_B": 1, "new_bonds_angstrom": {"C160–C181": 1.78, "Si170–H182": 1.48, "C181–H281": 1.08}, "broken_bonds_angstrom": {"Si170–C181": 2.87, "C181–H182": 2.76}}]}}, {"charge": "−1", "formation_energy_eV": {"HSE06": 2.52, "HISS": 2.82, "r²SCAN": 2.03}, "in_HSE06": {"net_spin_moment_mu_B": 0, "atoms": [{"atom": "H281", "bonds_angstrom": {"C181": 1.077}, "iao_charge": 0.18}, {"atom": "Si176", "bonds_angstrom": {"H182": 1.473, "C160": 1.882, "C158": 1.89, "C163": 1.981}, "bond_angles_degrees": [95.8, 103.2, 105.0, 110.1, 118.7, 120.1], "iao_charge": 0.94, "iao_charge_in_the_clean_stack": 1.03}, {"atom": "C181", "bonds_angstrom": {"H281": 1.077, "Si175": 1.841, "Si170": 1.844}, "bond_angles_degrees": [89.8, 134.1, 134.5], "iao_charge": -0.97, "iao_charge_in_the_clean_stack": -0.82}, {"atom": "H182", "bonds_angstrom": {"Si176": 1.473}, "iao_charge": -0.12, "iao_charge_in_the_clean_stack": 0.21}], "new_bonds_angstrom": {"Si176–H182": 1.47, "C181–H281": 1.08}, "broken_bonds_angstrom": {"Si176–C181": 2.51, "C181–H182": 2.59}, "largest_move_of_a_host_atom_angstrom": {"within 5 Å": 2.25, "beyond": 0.11}, "localised_orbitals": [{"eV": 1.91, "spin": "both", "filling": 1.0, "share_on_the_near_atoms": 0.81, "largest_shares": {"C181": 0.46}}], "included_correction_for_periodic_images_eV": 0.1, "near_atoms_angstrom": {"C181": [0.31, 0.86, -0.84], "H281": [0.43, 1.29, 0.14], "O278": [-0.36, -2.02, -0.67], "O277": [1.15, -1.25, 1.42], "Si170": [-1.05, 0.84, -2.08], "Si203": [0.79, -2.43, 0.39], "Si175": [1.48, 0.22, -2.11], "C157": [-0.04, -0.43, -2.99], "O275": [0.3, 0.74, 2.97], "Si195": [0.85, -0.77, 2.9], "Si169": [-0.42, -2.09, -2.29], "O257": [-1.24, 2.44, 1.76], "H182": [0.93, 3.37, -0.65], "O221": [2.15, -2.81, -0.43], "Si190": [-1.01, 1.68, 3.15], "O223": [-3.33, -1.58, -0.5], "Si176": [0.82, 2.98, -2.07], "O279": [0.03, -3.59, 1.25], "C158": [-0.86, 2.58, -2.82], "C160": [2.14, 1.86, -2.8], "C163": [1.29, 4.77, -2.79]}}, "change of HSE06's formation energy in a cell of twice the area, eV": -0.02, "higher_forms_without_the_electronic_search": {"HSE06": [{"eV_higher": 0.16, "net_spin_moment_mu_B": 0, "new_bonds_angstrom": {"Si175–H281": 1.47}, "broken_bonds_angstrom": {"Si175–C181": 2.34}}], "r²SCAN": [{"eV_higher": 0.1, "net_spin_moment_mu_B": 0, "new_bonds_angstrom": {"Si170–H182": 1.47, "C181–H281": 1.08}, "broken_bonds_angstrom": {"Si170–C181": 2.7, "C181–H182": 2.62}}, {"eV_higher": 0.16, "net_spin_moment_mu_B": 0, "new_bonds_angstrom": {"Si175–H281": 1.47}, "broken_bonds_angstrom": {"Si175–C181": 2.38}}, {"eV_higher": 0.39, "net_spin_moment_mu_B": 0, "new_bonds_angstrom": {"C181–H281": 1.08}, "broken_bonds_angstrom": {"Si176–C181": 2.85}}, {"eV_higher": 0.72, "net_spin_moment_mu_B": 0, "new_bonds_angstrom": {"C181–H281": 1.08}, "broken_bonds_angstrom": {"Si175–C181": 2.78}}, {"eV_higher": 1.02, "net_spin_moment_mu_B": 0, "new_bonds_angstrom": {"Si191–H281": 1.49}}, {"eV_higher": 1.28, "net_spin_moment_mu_B": 0, "new_bonds_angstrom": {"Si171–H281": 1.59}}, {"eV_higher": 1.63, "net_spin_moment_mu_B": 0, "new_bonds_angstrom": {"Si172–H281": 1.82, "Si180–H281": 1.67}}, {"eV_higher": 2.04, "net_spin_moment_mu_B": 0, "new_bonds_angstrom": {"Si167–H281": 1.7}}]}}], "charges_tried_and_not_held": {"r²SCAN": {"+2": "a hole lay in the stack's own filled states, wholly or in part"}}, "agreement_of_the_functionals": {"formation_energies_of_one_sign": "3 of 3"}, "run_times": ["r²SCAN relaxation in our DFT code, 41 runs (280 to 281 atoms): 40 to 666 s each on 16 vCPUs (AMD EPYC, Intel Xeon, Intel Xeon 6975P-C).", "search of the defect's forms with the learned potential PET-MAD, 2 runs (281 atoms): 761 to 1,248 s each on 16 vCPUs (AMD EPYC, Intel Xeon).", "r²SCAN single point with a search for lower states in our DFT code, 5 runs (280 to 281 atoms): 90 to 484 s each on 16 vCPUs (AMD EPYC, Intel Xeon).", "r²SCAN rough single points on the proposed forms in our DFT code, 8 runs (281 atoms): 48 to 304 s each on 16 vCPUs (AMD EPYC, Intel Xeon).", "relaxations with a learned potential, and not DFT, 6 runs (281 atoms): 8 to 17 s each on one shared H100.", "HSE06 relaxation in our DFT code, 5 runs (280 to 281 atoms): 219 to 714 s each on 16 vCPUs (AMD EPYC, Intel Xeon, Intel Xeon 6975P-C).", "HSE06 single point with a search for lower states in our DFT code (280 atoms): 31 s on one H200.", "HSE06 single point with a search for lower states in our DFT code, 6 runs (281 atoms): 504 to 1,587 s each on 32 vCPUs (AMD EPYC, AMD EPYC 9755).", "HISS single point with a search for lower states in our DFT code, 3 runs (281 atoms): 585 to 727 s each on 32 vCPUs (AMD EPYC).", "HISS single point with a search for lower states in our DFT code (280 atoms): 70 s on one H200.", "TASK single point with a search for lower states in our DFT code, 4 runs (280 to 281 atoms): 89 to 294 s each on 16 vCPUs (AMD EPYC, Intel Xeon).", "HSE06 relaxation in our DFT code (560 atoms): 70 s on one H200.", "HSE06 relaxation in our DFT code, 3 runs (561 atoms): 28 to 82 s each on one H100."]}